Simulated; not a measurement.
{"formula": "Er2Si2O7", "space_group": "C2/m", "property": "elastic stiffness", "method": {"name": "r²SCAN, from the stresses under strains of about 1% with the atoms relaxed, at 0 K", "program": "our DFT code", "known_error": "In our tests of r²SCAN on semiconductors and insulators without moments, the bulk modulus was typically 6% from the measured one (167 crystals), and the shear modulus 4%, mostly too high (57)."}, "notes": ["The constants are the independent ones, in Voigt's notation, with x along a and y in the plane of a and b.", "The first three moduli are a polycrystal's, as Hill's means of Reuss's and Voigt's bounds, and they give the sound speeds and the Debye temperature. The hydrostatic bulk modulus is a single crystal's, in the limit of zero pressure. The minimum conductivity is Cahill's estimate of what vibrations alone would carry in the same solid fully disordered, at high temperature, and isn't the crystal's.", "An elastically stable crystal can still have unstable vibrations.", "With 4f held in the core, any softening from those electrons' order or their response to a strain is left out. In our tests on 19 such crystals of trivalent lanthanides, eight of them elements, the bulk modulus was typically 4% from the measured one.", "The remaining notes are on the crystal's structure and ground state.", "Er is calculated as trivalent, with its 4f electrons held in the core, so their moment and levels are left out. Its PAW file is pslibrary's, regenerated with an added f projector that was set by agreement with VASP.", "The gap in r²SCAN is usually too narrow, but the 4f levels that are left out, above all Pr's and Tb's, can really lie inside a wide gap, and make the real one narrower still."], "structure": {"cell": {"a": 6.809, "b": 8.89, "c": 4.724, "beta": 101.92}, "sites": [["Er", "4g", 0, 0.3069, 0], ["Si", "4i", 0.2195, 0, 0.4122], ["O", "2c", 0, 0, 0.5], ["O", "4i", 0.3826, 0, 0.7155], ["O", "8j", 0.2366, 0.1505, 0.2209]], "relaxed_in": "r²SCAN", "starting_structure": "a calculated one from the Materials Project"}, "values": {"bulk_modulus_GPa": 157, "shear_modulus_GPa": 67.4, "young_modulus_GPa": 177, "poisson_ratio": 0.31, "elastically_stable": true, "elastic_constants_GPa": {"C11": 328, "C12": 97.2, "C13": 118, "C22": 213, "C23": 130, "C33": 220, "C44": 86.1, "C55": 92.1, "C66": 58.4, "C15": -22.5, "C25": 43.1, "C35": 15.3, "C46": 28.5}, "density_g_per_cm3": 5.97, "hydrostatic_bulk_modulus_GPa": 154, "bulk_modulus_bounds_GPa": [154, 161], "shear_modulus_bounds_GPa": [59.8, 75.1], "universal_anisotropy_index": 1.3, "bulk_over_shear_modulus": 2.34, "young_moduli_along_x_y_z_GPa": [242, 118, 129], "linear_compressibilities_along_x_y_z_per_TPa": [1.25, 3.13, 2.13], "longitudinal_sound_speed_km_per_s": 6.44, "transverse_sound_speed_km_per_s": 3.36, "mean_sound_speed_km_per_s": 3.76, "debye_temperature_K": 480, "minimum_lattice_thermal_conductivity_W_per_m_K": 1.3}, "measured": ["The measured isotropic Young's modulus is 182 GPa, at room temperature, by nanoindentation, on a polycrystal (Toher et al., arXiv:2303.02540, 2023). In a magnet, the spins and their domains can soften a measured modulus.", "Crystals usually soften as they warm, so a modulus that is measured at room temperature tends to lie below the true one at 0 K.", "Measured: Young's modulus 182 GPa (beta (type C), ceramic, 300 K, nanoindentation).", "Measured: density 5.78 g/cm³ (type C (monoclinic), powder, 293 K, pycnometer).", "Measured: density 5.81 g/cm³ (type C (monoclinic), powder, X-ray density)."], "ground_state": {"method": "r²SCAN", "program": "our DFT code", "energy_above_hull_meV_per_atom": 0, "magnetic_order_without_4f_moments": "none"}, "run_times": {"this_property": ["Our DFT code, r²SCAN relaxation in a fixed cell for the elastic constants, 8 runs (11 atoms, 144 k-points): from 9 s (2 steps) to 39 s (5 steps) on 4 vCPUs, summing to 3.2 min.", "Our DFT code, r²SCAN relaxation in a fixed cell for the elastic constants (11 atoms, 144 k-points, 5 steps): 14 s on 16 vCPUs (Intel Xeon).", "Together these used 17 vCPU-minutes."]}}